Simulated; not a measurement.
{"formula": "Ac3PdO6", "space_group": "P-1", "property": "band gap", "method": {"name": "HSE06, without phonons or spin–orbit coupling", "program": "dft", "known_error": "In our one test on a magnet of a 4d or 5d metal HSE06's gap was about 2 eV wider than the measured one, and in 44 magnetic insulators of 3d metals it missed by 0.7 eV on average."}, "notes": ["Whether the gap is direct is judged in the zone of the magnetic cell, which is twice as large as the crystal's primitive cell and folds its bands.", "Spin–orbit coupling, which is left out, may change this gap.", "The remaining notes are on the crystal's structure and ground state.", "r²SCAN can choose the wrong magnetic order, or give one to a crystal that really has none."], "caution": "Some of these results are doubtful; see the notes after them.", "structure": {"cell": {"a": 4.166, "b": 5.843, "c": 7.124, "alpha": 89.68, "beta": 76.06, "gamma": 89.78}, "sites": [["Pd", "1a", 0, 0, 0], ["Ac", "1b", 0, 0, 0.5], ["Ac", "2i", 0.3838, 0.4914, 0.7797], ["O", "2i", 0.1328, 0.7538, 0.167], ["O", "2i", 0.1325, 0.2425, 0.1552], ["O", "2i", 0.5001, 0.2544, 0.4969]], "relaxed_in": "r²SCAN", "starting_structure": "a guess, made by putting other elements into another crystal's structure, and relaxing or resizing it with learned potentials"}, "values": {"band_gap_eV": 1.38, "gap_type": "direct", "least_direct_gap_eV": 1.38, "band_gap_with_spin_orbit_eV": null, "sizes_of_the_largest_moments_within_atomic_spheres_μB": {"Pd": 0.46, "O": 0.19}}, "ground_state": {"method": "r²SCAN", "program": "dft", "energy_above_hull_meV_per_atom": 27, "band_gap_eV": 0.15, "band_gap_with_spin_orbit_eV": 0.13, "magnetic_order": "antiferromagnetic", "kind_of_order_is_decided_in_this_method": false}, "notes_on_the_results": {"notes": ["HSE06 can hold up moments and open a false gap in a compound of a 4d or 5d metal that is really a metal, as many ruthenates and molybdates are.", "HSE06 with spin–orbit coupling isn't set up here for magnets. The change that the coupling makes in r²SCAN would leave a gap of 1.36 eV, but what it does to this partly filled shell there needn't hold in HSE06.", "The remaining notes are on the crystal's structure and ground state.", "The magnetic order is undecided, since the lowest states are too close to rank with confidence."]}, "run_times": {"this_property": ["HSE06 single point with band energies, 2 runs (20 atoms, 12 k-points, spin-polarised): 50 s (bands at 7 k-points) and 2.0 min (bands at 14 k-points) on 32 vCPUs (Intel Xeon)."]}}